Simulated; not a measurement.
{"formula": "Mn4AlSiC2", "space_group": "P-6m2", "property": "magnetic moments under pressure", "method": {"name": "r²SCAN, from cells of slightly less and more volume with the shape and atoms relaxed, at 0 K", "program": "dft", "known_error": "In our tests of r²SCAN on three strongly magnetic metals, the net moment's fall with pressure was within 12% of the measured one in two of them, but three times too small in YFe₂, and in 29 crystals whose d ln m/d ln V was 1 or more, another meta-GGA found no magnetic order in half, and typically differed by a factor of two in the rest."}, "notes": ["r²SCAN can give V, Cr or Mn moments that are too large, or that the real metal lacks, and may then make it far too soft. In one test, on ten metals in which a third or more of the atoms were of those elements and had at least 1 μB, three bulk moduli were 24 to 43% below the measured ones, and the rest within 18%.", "The remaining notes are on the crystal's structure and ground state.", "r²SCAN can give a metal moments that are too large, or that the real one lacks, and can choose the wrong order."], "values": {"log_moment_slope_with_log_volume": 0.82, "hydrostatic_bulk_modulus_GPa": 181}, "structure": {"cell": {"a": 2.841, "c": 12.417}, "sites": [["Mn", "2g", 0, 0, 0.3466], ["Mn", "2h", "1/3", "2/3", 0.1695], ["Al", "1a", 0, 0, 0], ["Si", "1d", "1/3", "2/3", 0.5], ["C", "2i", "2/3", "1/3", 0.2553]], "relaxed_in": "r²SCAN", "starting_structure": "a calculated one from the Open Quantum Materials Database"}, "ground_state": {"method": "r²SCAN", "program": "dft", "energy_above_hull_meV_per_atom": 78, "magnetic_order": "antiferromagnetic"}, "notes_on_the_results": {"notes": ["With 2% less and more volume (steps of 0.02 in ln V), and the shape and atoms relaxed, in the same magnetic order, the pressure changes by +3.81 and −3.42 GPa, which is a bulk modulus of 181 GPa. Each 1% of volume changes a by 0.35% and c by 0.31%.", "The integral of the spin density's size, which is 1.36 μB per atom, changes by −1.57% when squeezed and by +1.70% when stretched, so d ln m/d ln V is 0.82."]}, "run_times": {"this_property": ["r²SCAN relaxation in a fixed cell, 5 runs (8 atoms, 1,156 k-points, spin-polarised): from 14 s (1 step) to 32 s (3 steps) on 16 vCPUs, summing to 1.7 min."]}}